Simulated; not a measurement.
{"subject": "Diffusion of one Y adatom on bare β-Si₃N₄(0001)", "series": ["Adatoms on bare β-Si₃N₄(0001), in which the adatom changes", "Y adatoms on bare faces of compounds and semiconductors, in which the substrate changes"], "substrate": "The cell has H₁₈N₆₀Si₄₅ and one adatom, in 13.16 × 13.16 Å at 120°, and is 22.8 Å high. The slab was cut from the bulk crystal, with five atomic planes. Its lowest layers are held at the bulk's places, and their cut bonds are capped with H. Its top was annealed with the learned potential PET-MAD-S 1.6, and r²SCAN+rVV10 then chose among several forms. Its lattice constants are r²SCAN+rVV10's. This is the cleaved face, whose threefold Si and twofold N atoms have states in the gap. The crystal's own narrow channels run straight through the slab, to its held back. So a structure in which the slab's atoms have moved far can count some of that gain as binding. The clean slab was relaxed in each semilocal method, also from one random shake, which found nothing lower by over 0.02 eV.", "method": {"r²SCAN+rVV10": "Plane-wave PAW in the DFT code, with a cutoff of 510 eV (the middle of a smooth one), 2 × 2 k-points centred on Γ, Gaussian smearing of 0.01 eV extrapolated to zero, and a dipole correction. Spin is collinear, with a free moment. Each site and saddle is converged to 0.03 eV/Å on DFT's own forces, and each saddle's DFT curvature along its path is negative or nearly zero, unless a doubt says otherwise. Forces had an SCF tolerance of 1e-6 eV an atom, which is looser than the default. Each energy had the default, and the program's search for lower electronic states.", "rev-vdW-DF2": "Converged in the same way in the same cell, with a cutoff of 510 eV. r²SCAN+rVV10's points didn't give its barriers, so it had a search of its own, from those paths.", "PBEsol": "Converged in the same way in the same cell, with a cutoff of 510 eV. r²SCAN+rVV10's points didn't give its barriers, so it had a search of its own, from those paths.", "HSE06+D3(BJ)": "Single points on r²SCAN+rVV10's structures, at 510 eV, with the search for lower electronic states. D3 has its published weights, under which its coefficients can jump along a path, so the barriers are HSE06's without it. Only each route's highest saddle was repeated.", "search": "The learned potential PET-MAD-S v1.6.0 and then PET-OMat-S v1.0.0, corrected to this case's 70 r²SCAN+rVV10 points, proposed the structures. From 17 unlike places it found 3 sites and traced 3 paths between sites. Exchange with the surface's atoms isn't covered. Every energy here is DFT's, but which sites a saddle joins, and the stability of each point in other directions, rest on that corrected potential. Routes that stop at a minimum beneath the surface weren't sought.", "left_out": "The energies have no zero-point or thermal part, and no spin–orbit coupling. The cell is neutral, and the surface has no defects but those named."}, "known_errors": ["Against 87 measured barriers on flat faces, mostly of metals, r²SCAN+rVV10's median error is 26% (0.08 eV), more often too high than too low, which misses our mark of 20%. Between cases that share an adatom or a substrate and differ by over 0.1 eV, it has the right order in 169 of 186 pairs, with a mean error of 47% of the mean difference. The measurements have errors too, and those of different laboratories sometimes differ severalfold. Only 9 of them aren't on metals (Ge(001), Si(001), TiO2(110), graphene), and there the median error is 31% (0.09 eV), or 26% in PBEsol.", "Against 26 measured adsorption energies of metal atoms, nearly all on metals, r²SCAN+rVV10's median error is 26% (0.53 eV; always guessing the measured median gives 15%), and it binds too strongly in 21. That misses our mark of 10%.", "A harder search from other starts, begun on another potential, was made for 19 random cases of this sort (4 slower ones, on the less symmetric faces above all, had not ended, and may do worse). It changed 1 of 18 barriers by over 0.03 eV (+0.12 eV), and 3 more had a value in only one of the searches. Rearranged structures are only met by chance, and it met one over 0.1 eV below the usual search's lowest in 4 of those cases. In one its lowest site was 0.1 eV (3%) lower.", "Thicker or wider slabs of this sort weren't tried with an adatom."], "meanings": "An adsorption energy is from the clean slab and the free atom, and is negative where the atom binds. A barrier for hopping is the highest saddle on the lowest route that was found from the adatom's lowest site to a copy of it, less that site's energy. A structure counts as rearranged, and not as a site, if an atom of the slab has left its place, or if the adatom lies over 2 Å below where it would touch the slab from above (by covalent radii).", "doubts": ["Some of these results are doubtful; see the notes after them."], "energies_eV": {"barrier for hopping, in the easiest direction": {"r²SCAN+rVV10": 2.326, "rev-vdW-DF2": 1.747, "PBEsol": 2.077}, "adsorption energy": {"r²SCAN+rVV10": -7.765, "rev-vdW-DF2": -7.026, "PBEsol": -7.523}, "adsorption energy in the rearranged structure": {"r²SCAN+rVV10": -7.86, "HSE06+D3(BJ)": -7.98}}, "agreement_between_methods": ["The barrier for hopping spans 0.579 eV among these 3 methods, or 28% of their mean size.", "The adsorption energy spans 0.739 eV among these 3 methods, or 10% of their mean size.", "They agree on the sign of each energy that more than one of them gives."], "routes_in_r²SCAN+rVV10": {"barrier for hopping, in the easiest direction": "Routes of this height span the whole plane. On the corrected potential one of them has 4 moves, of 3.6, 0.9, 0.7 and 3.6 Å, and advances by (6.6, 3.8) Å."}, "sites_and_saddles_in_r²SCAN+rVV10": {"lowest site": {"nearest_neighbours_A": "1 N at 2.28, 2 N at 2.30, 2 Si at 2.87, 1 Si at 2.88", "height_over_the_clean_slab's_outermost_atom_A": 0.7, "most_displaced_atom_of_the_slab": "N, by 0.33 Å", "adatom's_Bader_charge_e": 1.98, "adatom's_Hirshfeld_moment_muB": 0.16, "cell's_moment_muB": 1.0, "highest_filled_and_lowest_empty_level_at_the_sampled_k_points_from_the_vacuum_eV": {"r²SCAN+rVV10": [-4.93, -3.09]}, "atoms_around_the_adatom_A": "Y 0.00 0.00 0.00; N -1.70 -1.16 -0.98; N 1.88 -0.88 -0.98; N -0.15 2.07 -0.98; Si 1.18 -2.42 -0.99; Si -2.68 0.22 -0.99; Si 1.53 2.23 -0.99; N 0.23 -2.53 -2.44; Si -1.47 -2.18 -2.35; N -2.30 1.08 -2.45; N 2.10 1.47 -2.44; Si -1.15 2.39 -2.35; Si 2.65 -0.17 -2.35"}, "saddle of the hop": {"energy_over_the_lowest_site_eV": 2.326, "nearest_neighbours_A": "1 N at 2.05, 1 Si at 2.77", "height_over_the_clean_slab's_outermost_atom_A": 1.46, "most_displaced_atom_of_the_slab": "Si, by 0.35 Å", "adatom's_Bader_charge_e": 1.65, "adatom's_Hirshfeld_moment_muB": 0.14, "cell's_moment_muB": 1.0, "highest_filled_and_lowest_empty_level_at_the_sampled_k_points_from_the_vacuum_eV": {"r²SCAN+rVV10": [-4.29, -3.09]}, "adatom's_rough_share_of_the_motion_along_the_path": 0.96, "atoms_around_the_adatom_A": "Y 0.00 0.00 0.00; N 0.80 0.68 -1.75; Si -1.50 -1.61 -1.67; Si 2.50 0.45 -1.71; Si -0.17 0.66 -3.19; N -1.19 -0.72 -3.19; N -0.83 -3.12 -1.69; N -3.32 1.06 -1.66; N -1.16 2.06 -3.13; N -3.33 -1.76 -1.47; N 3.23 2.06 -1.47"}, "rearranged structure": {"energy_over_the_lowest_site_eV": -0.094, "nearest_neighbours_A": "1 N at 2.24, 1 N at 2.32, 1 N at 2.37, 1 Si at 2.82, 1 Si at 2.90, 1 Si at 2.97", "height_over_the_clean_slab's_outermost_atom_A": 0.67, "most_displaced_atom_of_the_slab": "Si, by 1.76 Å, with its neighbours 1 N at 1.67, 1 N at 1.69, 1 N at 1.70, 1 Si at 2.43 Å", "adatom's_Bader_charge_e": 2.01, "adatom's_Hirshfeld_moment_muB": 0.01, "cell's_moment_muB": 1.0, "highest_filled_and_lowest_empty_level_at_the_sampled_k_points_from_the_vacuum_eV": {"r²SCAN+rVV10": [-4.48, -2.73], "HSE06+D3(BJ)": [-4.82, -2.52]}, "atoms_around_the_adatom_A": "Y 0.00 0.00 0.00; N 0.69 1.93 -0.90; N -1.63 -1.32 -0.99; N 0.50 -0.33 -2.29; Si -1.25 -0.55 -2.48; Si -2.25 1.65 -0.77; Si 1.27 1.28 -2.36; N 2.23 -1.84 -0.84; N -1.88 1.03 -2.45; Si 1.50 -1.79 -2.34; Si 0.07 3.55 -0.83; N -1.74 3.37 -0.75; Si -2.83 -2.48 -1.10; N 2.97 1.00 -2.38; N 0.37 -3.09 -2.46"}}, "in_the_other_searches": {"rev-vdW-DF2": {"lowest site": {"nearest_neighbours_A": "1 N at 2.20, 1 N at 2.33, 1 N at 2.47, 1 Si at 2.80, 1 Si at 2.86", "size_of_the_adatom's_moment_muB": 0.02}, "saddle of the easiest hop": {"nearest_neighbours_A": "1 N at 2.04, 1 Si at 2.80", "size_of_the_adatom's_moment_muB": 0.16}}, "PBEsol": {"lowest site": {"nearest_neighbours_A": "1 N at 2.25, 1 N at 2.28, 1 N at 2.29, 2 Si at 2.86, 1 Si at 2.87", "size_of_the_adatom's_moment_muB": 0.16}, "saddle of the easiest hop": {"nearest_neighbours_A": "1 N at 2.02, 1 Si at 2.77", "size_of_the_adatom's_moment_muB": 0.17}}}, "clean_surface": {"band_edges_on_a_Γ_centred_3x3_mesh_from_the_vacuum_eV": {"r²SCAN+rVV10": [-6.19, -3.34], "HSE06+D3(BJ)": [-6.75, -3.02]}, "the_same_at_the_k_points_of_the_adatom's_runs,_which_can_miss_the_edges": {"r²SCAN+rVV10": [-6.19, -3.35], "HSE06+D3(BJ)": [-6.75, -3.03]}}, "free_atom": {"moment_muB": {"r²SCAN+rVV10": 1.0, "rev-vdW-DF2": 1.0, "PBEsol": 1.0, "HSE06+D3(BJ)": 1.0}}, "notes_on_the_results": {"doubts": ["The search met a structure in which the atom has gone beneath the surface, or displaced or reacted with its atoms, and which is 0.09 eV lower in r²SCAN+rVV10, 0.62 eV lower in rev-vdW-DF2 and 0.42 eV lower in PBEsol. So any barriers are those of a metastable adatom, and the barrier to that structure, which wasn't calculated, may be lower.", "In rev-vdW-DF2 a path between sites that is lower than the hop leads down into a rearranged structure, on the corrected potential. It wasn't counted as a hop, so the atom may well sink or react before it hops, and no rates are given."]}, "run_times": ["r²SCAN+rVV10 relaxation of a clean slab (123 atoms): 97 s on 16 vCPUs (AMD EPYC).", "search for sites and paths on the learned potential PET-MAD-S v1.6.0 (124 atoms): 4,809 s on 16 vCPUs (AMD EPYC).", "r²SCAN+rVV10 single points that steer the search in the DFT code, 9 runs (124 atoms): 13 to 19 s each on one H100.", "search for sites and paths on the learned potential PET-OMat-S v1.0.0, corrected to the DFT points so far, 13 runs (124 atoms): 541 to 17,773 s each on 16 vCPUs (AMD EPYC, Intel Xeon).", "r²SCAN+rVV10 points that settle a minimum, and its search for lower states, in the DFT code, 4 runs (124 atoms): 63 to 122 s each on one H100.", "r²SCAN+rVV10 points that settle a saddle, and its search for lower states, in the DFT code, 2 runs (124 atoms): 66 to 82 s each on one H100.", "r²SCAN+rVV10 single point of a clean slab, with the search for lower states, in the DFT code (123 atoms): 93 s on 16 vCPUs (AMD EPYC).", "r²SCAN+rVV10 states of a free atom in the DFT code (1 atoms): 197 s on 8 vCPUs (Intel Xeon).", "r²SCAN+rVV10 single point of a clean slab, for its band edges, in the DFT code (123 atoms): 9 s on one H200.", "rev-vdW-DF2 relaxation of a clean slab, 2 runs (123 atoms): 43 to 146 s each on 16 vCPUs (AMD EPYC).", "rev-vdW-DF2 single point of a clean slab, with the search for lower states, in the DFT code (123 atoms): 86 s on 16 vCPUs (AMD EPYC).", "rev-vdW-DF2 states of a free atom in the DFT code (1 atoms): 54 s on 8 vCPUs (AMD EPYC 9755).", "rev-vdW-DF2 points that settle a minimum, and its search for lower states, in the DFT code, 4 runs (124 atoms): 35 to 83 s each on one H100.", "rev-vdW-DF2 single points that steer the search in the DFT code, 9 runs (124 atoms): 12 to 28 s each on one H100.", "rev-vdW-DF2 points that settle a saddle, and its search for lower states, in the DFT code, 2 runs (124 atoms): 66 to 88 s each on one H100.", "PBEsol relaxation of a clean slab, 2 runs (123 atoms): 29 to 96 s each on 16 vCPUs (AMD EPYC).", "PBEsol single point of a clean slab, with the search for lower states, in the DFT code (123 atoms): 79 s on 16 vCPUs (AMD EPYC).", "PBEsol states of a free atom in the DFT code (1 atoms): 20 s on 8 vCPUs (AMD EPYC 9755).", "PBEsol points that settle a minimum, and its search for lower states, in the DFT code, 3 runs (124 atoms): 24 to 118 s each on one H100.", "PBEsol single points that steer the search in the DFT code, 6 runs (124 atoms): 11 to 17 s each on one H100.", "PBEsol points that settle a saddle, and its search for lower states, in the DFT code (124 atoms): 63 s on one H100.", "HSE06+D3(BJ) single point of a clean slab, with the search for lower states, in the DFT code (123 atoms): 34 s on one H100.", "HSE06+D3(BJ) states of a free atom in the DFT code (1 atoms): 75 s on 8 vCPUs (Intel Xeon 6975P-C).", "HSE06+D3(BJ) single point of a clean slab, for its band edges, in the DFT code (123 atoms): 9 s on one H100.", "HSE06+D3(BJ) single points, with the search for lower states, in the DFT code (124 atoms): 47 s on one H100."]}